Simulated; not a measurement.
{"formula": "Ti2Cu3Al3", "space_group": "Pmmm", "property": "relaxed structure and formation energy", "method": {"name": "r²SCAN", "program": "dft", "known_error": "On alloys and other crystals with few anions or none in our tests, it missed measured formation enthalpies by 0.05 eV per atom and volumes by 1.5% on average. Its competing phases and elements may have used any of our builds. Put on one zero, their energies agreed within 0.13 meV per atom in nine of ten, but about one magnetic run in fifty ended in another state."}, "notes": ["A learned potential took the relaxation's first steps, and DFT finished it. No distortion of lower symmetry was looked for, except any that an order of spins or orbitals brings, so the crystal may be unstable against one.", "The hull is built from a list of measured and predicted phases of these elements, in the same method. Most of those were relaxed by a learned potential and then loosely by DFT, which in a few left the potential's cell as it was.", "In our tests the cohesive energies of 22 transition metals missed by 0.4 eV per atom on average, and a compound carries its elements' errors in proportion.", "The states at the Fermi level are averaged over about 0.1 eV.", "A label such as Cu1 counts that element's sites, in the structure's order.", "The formation energy is relative to ω-Ti (lower in r²SCAN than its usual form), fcc Cu and fcc Al.", "Our list of phases has no other structure of this formula, so none was compared."], "caution": "Some of these results are doubtful; see the notes after them.", "structure": {"cell": {"a": 3.834, "b": 3.909, "c": 7.531}, "sites": [["Ti", "2q", 0, 0, 0.2492], ["Cu", "1b", 0.5, 0, 0], ["Cu", "2t", 0.5, 0.5, 0.2498], ["Al", "1d", 0.5, 0, 0.5], ["Al", "1e", 0, 0.5, 0], ["Al", "1g", 0, 0.5, 0.5]], "relaxed_in": "r²SCAN", "before_relaxation": {"source": "a calculated one from the Alexandria database", "space_group": "Pmmm", "cell": {"a": 3.877, "b": 3.958, "c": 7.527}, "sites": [["Ti", "2q", 0, 0, 0.2511], ["Cu", "1b", 0.5, 0, 0], ["Cu", "2t", 0.5, 0.5, 0.2488], ["Al", "1d", 0.5, 0, 0.5], ["Al", "1e", 0, 0.5, 0], ["Al", "1g", 0, 0.5, 0.5]]}}, "values": {"formation_energy_eV_per_atom": -0.274, "energy_above_hull_meV_per_atom": 99, "cohesive_energy_eV_per_atom": 4.25, "band_gap_eV": 0.0, "states_at_fermi_level_per_eV_per_atom": 0.65, "unenhanced_sommerfeld_coefficient_mJ_per_K2_per_mol_of_atoms": 1.53, "density_g_per_cm3": 5.4, "volume_Å3_per_atom": 14.11, "magnetic_order": "antiferromagnetic", "kind_of_order_is_decided_in_this_method": false, "net_moment_μB_per_formula_unit": 0.0, "dimensions_of_bonding": 3, "is_polar": false, "nearest_neighbours_Å": {"Ti–Cu": 2.68, "Cu–Al": 2.69, "Ti–Al": 2.69}, "neighbours": {"Ti": "6 Cu (2 at 2.68 and 4 at 2.74 Å) and 6 Al (2 at 2.69, 2 at 2.71 and 2 at 2.72 Å) [cuboctahedron]", "Cu1": "4 Ti at 2.68 Å, 4 Cu at 2.71 Å and 4 Al at 2.74 Å [cuboctahedron]", "Cu2": "6 Al (4 at 2.69 and 2 at 2.71 Å), 2 Cu at 2.71 Å and 4 Ti at 2.74 Å [cuboctahedron]", "Al1": "4 Ti at 2.69 Å, 4 Cu at 2.71 Å and 4 Al at 2.74 Å [cuboctahedron]", "Al2": "8 Cu (4 at 2.69 and 4 at 2.74 Å) and 4 Ti at 2.71 Å [cuboctahedron]", "Al3": "4 Cu at 2.69 Å, 4 Ti at 2.72 Å and 4 Al at 2.74 Å [cuboctahedron]"}, "shortest_distances_of_other_pairs_Å": {"Ti–Ti": 3.75}, "lowest_mixture_of_other_formulas": [{"formula": "Cu2TiAl", "space_group": "Fm-3m", "share_of_atoms": 0.5, "formation_energy_eV_per_atom": -0.337, "structure_is_from": "the Materials Project"}, {"formula": "TiCuAl2", "space_group": "P4/mmm", "share_of_atoms": 0.5, "formation_energy_eV_per_atom": -0.41, "structure_is_from": "OQMD"}], "energy_above_that_mixture_meV_per_atom": 99}, "notes_on_the_results": {"notes": ["The magnetic order is undecided, since the lowest states are too close to rank with confidence. Only some starts reach its moments, and DFT often gives such a metal moments that the real one lacks, so this one's may not be real."]}, "run_times": {"relaxation_and_ground_state": ["The learned potential PET-MAD, first guess at the structure, which DFT may not use (8 atoms): 11 s on 4 vCPUs (AMD EPYC).", "r²SCAN single point, 10 runs (8 atoms): from 8 s (294 k-points, light settings) to 19 s (294 k-points, spin-polarised, light settings) on 4 vCPUs (AMD EPYC), summing to 2.0 min.", "r²SCAN single point, 15 runs (spin-polarised): from 8 s (16 atoms, 147 k-points, light settings) to 19 s (8 atoms, 800 k-points) on 16 vCPUs (AMD EPYC), summing to 3.0 min.", "r²SCAN relaxation, 2 runs (8 atoms): 7 s (360 k-points, 6 steps) and 10 s (800 k-points, 5 steps) on 16 vCPUs (AMD EPYC).", "r²SCAN single point with band energies (8 atoms, 800 k-points, bands at 304 k-points, spin-polarised): 27 s on 16 vCPUs (AMD EPYC).", "Together these used 69 vCPU-minutes."]}}